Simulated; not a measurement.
{"material": "amorphous Sn₅₉Mg₂₁Si₂₀ oxide", "family": "amorphous oxide semiconductors", "design": {"base": "Sn", "second": "Mg", "second_percent": 21, "third": "Si", "third_percent": 20, "fourth": null, "fourth_percent": 0}, "nominal_atomic_percent": {"Mg": 7.53, "O": 64.16, "Si": 7.17, "Sn": 21.15}, "method": "One cell of this glass, which learned potentials quenched from the melt and DFT then relaxed. One cell's values scatter about the glass's. Springs kept the hot anions from pairing. So fast a quench leaves more disorder than a real glass has, and the composition may really crystallise or unmix. VASP then calculated the cells in r²SCAN+rVV10 at one k-point, without spin. A cell counts as relaxed if no force is over 0.15 eV/Å. A learned potential proposes how the ions follow a strain or a field, and directions in which it slides are pinned. That can leave one cell's modulus a fifth too high. The moduli are Voigt's averages, an upper bound. Neighbours are counted within 1.32 times the cation's usual distance to its three nearest anions, and their means are over the cations. The mean bond length averages each kind of bond's median. The formation energy is from the elements' crystals and molecules, whose runs had their own cutoff and k-meshes, with no correction. The electrons' responses are plain r²SCAN's. The spectrum is of independent electrons on a finer mesh, with the empty bands raised by HSE06's shift. Tauc's line is fitted where α is 30,000 to 200,000 per cm, and no gap is given where it ends well below the cells' lowest transitions. The index is at 633 nm, from ε∞ in a finite field, with that spectrum's dispersion.", "check_against_measurements": {"summary": "Against measurements on dense films and bulk glasses of oxides and oxynitrides, this method's mean error, and its root-mean-square error in a change, were: density 1% low and 5% (45 cases); Young's modulus 18% low and 21% (29 cases); index 1% high and 3% (34 cases); dielectric constant κ 3% low and 37% (76 cases); Tauc gap 13% low and 23% (31 cases, and 1 with no value). Over amorphous materials of all sorts, they were 1% high and 2% for 50 bond lengths, and 1% high and 13% for 53 coordination numbers. No formation energy or thermal conductivity was compared.", "properties": {"density": {"bar": "met", "least_change_taken_as_resolved": "12%"}, "Young's modulus": {"bar": "missed, with an error in a change of 21% (23% among films), against a bar of 11% and 64% for predicting no change", "least_change_taken_as_resolved": "26%"}, "refractive index": {"bar": "missed, with an error in a change of 4.1% among films, against a bar of 3.5% and 19% for predicting no change", "least_change_taken_as_resolved": "7%"}, "dielectric constant κ": {"bar": "missed, with an error in a change of 37% (45% among films), against a bar of 15% and 90% for predicting no change", "least_change_taken_as_resolved": "57%"}, "mean bond length": {"bar": "missed, with an error in a change of 2.7% among films, against a bar of 2% and 22% for predicting no change", "least_change_taken_as_resolved": "4%"}, "mean coordination number": {"bar": "missed, with an error in a change of 13% (15% among films), against a bar of 10% and 69% for predicting no change", "least_change_taken_as_resolved": "17%"}}}, "atoms_in_the_cell": {"Mg": 8, "O": 64, "Si": 7, "Sn": 21}, "density_g_per_cm3": 5.379, "youngs_modulus_gpa": 141.445, "mean_coordination": 5.5, "mean_bond_length_angstrom": 2.001, "formation_energy_ev_per_atom": -2.203, "bulk_modulus_gpa": 115.353, "shear_modulus_gpa": 54.585, "failures": [], "structure_from_the_learned_potential": {"cubic_cell_side_angstrom": 10.683, "positions_angstrom": {"Mg": [[8.526, 1.92, 7.152], [7.114, 7.285, 8.462], [10.669, 9.461, 1.318], [7.992, 4.706, 6.468], [5.61, 9.524, 3.357], [1.153, 1.476, 9.948], [2.976, 8.075, 3.442], [1.86, 7.116, 6.208]], "O": [[7.512, 10.049, 4.621], [8.686, 2.902, 0.208], [4.547, 8.252, 1.614], [1.454, 8.342, 4.66], [10.496, 2.021, 6.61], [6.483, 6.577, 1.931], [4.158, 2.3, 8.978], [4.653, 6.091, 10.603], [7.312, 1.856, 2.908], [3.573, 10.049, 3.012], [0.538, 8.721, 7.97], [0.527, 10.584, 5.443], [0.106, 5.942, 1.803], [9.766, 4.737, 5.684], [2.72, 8.116, 10.109], [6.354, 1.078, 0.41], [8.969, 7.146, 8.044], [3.096, 8.542, 6.84], [5.878, 4.094, 3.114], [0.796, 2.573, 0.914], [4.742, 10.382, 5.066], [2.843, 1.296, 5.652], [7.079, 8.657, 6.738], [8.859, 4.354, 2.532], [3.587, 4.698, 8.333], [2.183, 1.373, 3.342], [9.058, 3.787, 8.079], [7.742, 9.907, 9.882], [1.929, 0.425, 8.248], [0.72, 6.127, 7.518], [5.29, 7.924, 4.467], [4.883, 10.187, 7.906], [0.579, 3.531, 3.373], [4.738, 3.342, 6.318], [8.138, 5.799, 10.438], [9.806, 1.561, 3.708], [3.463, 5.842, 5.783], [9.577, 8.586, 5.546], [8.79, 10.629, 6.926], [4.806, 1.681, 3.593], [1.385, 5.88, 4.451], [2.45, 4.819, 0.677], [10.152, 9.575, 3.206], [0.13, 6.938, 9.943], [7.077, 9.64, 1.963], [5.266, 7.218, 7.637], [7.543, 2.835, 5.819], [8.989, 8.276, 0.894], [6.747, 5.083, 8.076], [7.209, 1.833, 8.714], [4.009, 10.411, 10.212], [3.721, 6.222, 3.281], [8.79, 6.706, 3.502], [3.191, 3.833, 3.772], [6.476, 7.973, 10.507], [6.339, 5.321, 5.428], [1.719, 8.165, 1.844], [3.903, 2.711, 1.048], [1.467, 3.077, 8.607], [9.354, 0.567, 1.274], [10.082, 0.935, 9.133], [1.383, 10.526, 0.457], [1.744, 3.62, 5.988], [6.018, 3.762, 0.027]], "Si": [[2.873, 5.278, 4.363], [3.597, 0.666, 4.225], [8.241, 9.43, 5.964], [0.123, 9.198, 4.642], [7.577, 8.996, 0.527], [10.505, 7.252, 8.381], [5.416, 7.155, 0.785]], "Sn": [[2.975, 9.426, 8.604], [10.238, 5.329, 3.845], [1.569, 6.624, 0.532], [4.062, 4.2, 10.202], [8.465, 0.146, 3.077], [5.075, 8.81, 6.35], [8.777, 6.277, 1.531], [5.851, 2.548, 1.707], [5.976, 2.893, 4.748], [5.745, 6.102, 3.712], [0.09, 0.003, 7.464], [5.457, 0.827, 9.299], [3.007, 9.564, 1.017], [4.981, 5.342, 7.047], [7.696, 4.109, 9.57], [2.258, 3.142, 2.151], [3.036, 2.672, 7.3], [0.239, 4.089, 7.297], [0.876, 1.948, 4.854], [9.78, 2.688, 1.989], [8.417, 1.04, 10.205]]}}, "structure_relaxed_by_dft": {"cubic_cell_side_angstrom": 10.645, "positions_angstrom": {"Mg": [[8.424, 1.873, 7.021], [7.101, 7.253, 8.434], [10.628, 9.371, 1.221], [7.907, 4.643, 6.417], [5.663, 9.558, 3.391], [1.097, 1.487, 9.957], [3.133, 8.026, 3.416], [1.858, 7.085, 6.18]], "O": [[7.536, 9.962, 4.543], [8.713, 2.877, 0.14], [4.531, 8.237, 1.628], [1.549, 8.303, 4.614], [10.41, 1.993, 6.562], [6.43, 6.482, 1.764], [4.097, 2.282, 9.03], [4.449, 6.072, 10.605], [7.594, 1.876, 2.61], [3.628, 10.051, 3.001], [0.61, 8.736, 7.991], [0.561, 10.518, 5.411], [10.627, 6.218, 1.96], [9.699, 4.808, 5.652], [2.727, 8.095, 10.083], [6.317, 1.121, 0.397], [8.967, 7.262, 8.069], [3.086, 8.525, 6.815], [5.984, 4.105, 3.112], [0.758, 2.524, 0.983], [4.769, 10.358, 5.066], [2.87, 1.289, 5.621], [7.08, 8.543, 6.653], [8.882, 4.382, 2.464], [3.476, 4.703, 8.406], [2.231, 1.376, 3.33], [8.976, 3.763, 7.98], [7.579, 9.892, 9.782], [1.958, 0.501, 8.171], [0.71, 6.128, 7.53], [5.374, 7.924, 4.444], [4.872, 10.2, 7.838], [0.557, 3.522, 3.405], [4.64, 3.323, 6.475], [8.181, 5.754, 10.321], [9.858, 1.453, 3.668], [3.419, 5.838, 5.823], [9.605, 8.494, 5.471], [8.763, 10.541, 6.855], [4.93, 1.664, 3.583], [1.435, 5.838, 4.377], [2.333, 4.781, 0.773], [10.17, 9.443, 3.139], [0.156, 6.967, 9.982], [7.001, 9.62, 1.911], [5.228, 7.233, 7.671], [7.433, 2.802, 5.702], [8.852, 8.234, 0.849], [6.696, 5.086, 8.053], [7.176, 1.849, 8.647], [4.027, 10.353, 10.166], [3.894, 6.188, 3.31], [8.268, 6.54, 3.553], [3.251, 3.8, 3.839], [6.355, 7.933, 10.396], [6.193, 5.224, 5.468], [1.785, 8.151, 1.874], [3.907, 2.735, 1.13], [1.378, 3.077, 8.647], [9.371, 0.421, 1.176], [10.048, 0.857, 9.103], [1.398, 10.466, 0.402], [1.708, 3.56, 6.025], [5.996, 3.801, 0.046]], "Si": [[2.968, 5.303, 4.337], [3.643, 0.679, 4.209], [8.249, 9.324, 5.896], [0.203, 9.136, 4.585], [7.446, 8.964, 0.464], [10.501, 7.276, 8.407], [5.31, 7.125, 0.744]], "Sn": [[2.95, 9.406, 8.578], [10.198, 5.327, 3.814], [1.611, 6.634, 0.582], [3.998, 4.149, 10.233], [8.506, 0.067, 2.993], [5.069, 8.784, 6.334], [8.625, 6.263, 1.499], [5.905, 2.578, 1.736], [5.742, 3.08, 4.834], [6.108, 6.176, 3.712], [0.09, 0.018, 7.418], [5.447, 0.825, 9.259], [3.028, 9.569, 1.034], [4.869, 5.357, 7.141], [7.65, 4.063, 9.511], [2.231, 3.138, 2.203], [2.936, 2.559, 7.362], [0.208, 4.093, 7.29], [0.889, 1.926, 4.838], [9.652, 2.623, 1.998], [8.378, 1.015, 10.149]]}}, "run_times": ["melt and quench on the learned potential PET-MAD-S 1.6 (with VASP's single points, to correct its pressure), 6 runs (98 to 100 atoms): 1,893 to 3,497 s each on 16 vCPUs (AMD EPYC, Intel Xeon).", "r²SCAN+rVV10 relaxation in VASP, 6 runs (98 to 100 atoms): 267 to 1,116 s each on 16 vCPUs (AMD EPYC, Intel Xeon).", "r²SCAN response to a field in VASP, 4 runs (98 to 100 atoms): 1,711 to 2,300 s each on 16 vCPUs (AMD EPYC, Intel Xeon).", "r²SCAN+rVV10 force constants in VASP, 4 runs (98 to 100 atoms): 704 to 1,062 s each on 16 vCPUs (AMD EPYC).", "r²SCAN+rVV10 elastic constants in VASP, 6 runs (98 to 100 atoms): 780 to 2,091 s each on 16 vCPUs (AMD EPYC, Intel Xeon).", "HSE06 levels in VASP, 4 runs (98 to 100 atoms): 190 to 316 s each on 16 vCPUs (AMD EPYC).", "r²SCAN optical spectrum in VASP, 4 runs (98 to 100 atoms): 877 to 1,789 s each on 16 vCPUs (AMD EPYC, Intel Xeon)."]}